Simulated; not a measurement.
{"formula": "Hg3CdS4", "space_group": "Pmn2_1", "property": "spin–orbit splittings at the band edges", "method": {"name": "r²SCAN with spin–orbit coupling", "program": "dft", "known_error": "In our tests on 11 semiconductors with no atom heavier than tellurium, r²SCAN's split-off energies were typically 5% under the measured ones (in Carrier and Wei, arXiv:cond-mat/0403409), while its gaps are usually too narrow, and its spin splittings have had only one test against measurement (Sakano et al., arXiv:1205.3005)."}, "notes": ["The bands, and so the gap, were made self-consistent with spin–orbit coupling, with no atom moved."], "caution": "Some of these results are doubtful; see the notes after them.", "values": {"r²SCAN_gap_without_the_coupling_eV": 0.31, "r²SCAN_gap_with_the_coupling_eV": 0.27, "valence_top_at": "Γ", "conduction_bottom_at": "Γ", "valence_spin_splitting_meV": 0, "valence_spin_splitting_coefficient_α_eV_Å": 0.28, "conduction_spin_splitting_meV": 0, "conduction_spin_splitting_coefficient_α_eV_Å": "under 0.05"}, "structure": {"cell": {"a": 8.323, "b": 7.209, "c": 6.791}, "sites": [["Hg", "2a", 0, 0.1672, 0], ["Hg", "4b", 0.2497, 0.3333, 0.4999], ["Cd", "2a", 0, 0.8327, 0.4997], ["S", "2a", 0, 0.1641, 0.6231], ["S", "2a", 0, 0.8332, 0.1262], ["S", "4b", 0.2486, 0.6673, 0.6229]], "relaxed_in": "r²SCAN+rVV10", "starting_structure": "a calculated one from the Alexandria database"}, "ground_state": {"method": "r²SCAN+rVV10", "program": "dft", "energy_above_hull_meV_per_atom": 36, "magnetic_order": "none"}, "notes_on_the_results": {"notes": ["r²SCAN's gap with the coupling, 0.27 eV, is well under HSE06's with spin–orbit coupling, 0.87, which can make the spin splittings many times too large.", "Without the coupling, the valence edge at Γ has three levels within 94 meV. With it, the second pair of levels there lies 55 meV lower than the first, and the third 133 meV lower. The closest fit to one threefold level has a split-off energy of 69 meV, with the reverse of the coupling's sign in p orbitals. That doesn't count as a value, since unrelated levels can fit an energy so far under their spread by chance.", "Without the coupling, the conduction edge isn't a threefold level that lies clear of the other bands, so it gets no split-off energy.", "Spins at the valence edge: the band's two branches lie within 1 meV of each other. Near Γ they part by 2αk, with a linear coefficient α of 0.28 eV Å across [0 0 1] and next to nothing along it. The two branches carry next to no spin. What they have is about 5% of a full spin, and its share on one axis, 100%, doesn't count.", "Spins at the conduction edge: the band's two branches lie within 1 meV of each other. Near Γ they have no splitting that is linear in k, or one with a coefficient under 0.05 eV Å. The fit gives about 0.030, which is too small to be resolved here.", "The remaining notes are on the crystal's structure and ground state.", "In r²SCAN+rVV10, a gap as narrow as this crystal's is often half the real one, or less."]}, "run_times": {"this_property": ["r²SCAN single point, 2 runs (16 atoms): 17 s (24 k-points) and 50 s (96 k-points) on 4 vCPUs (AMD EPYC).", "r²SCAN single point with band energies (16 atoms, 72 k-points, bands at 93 k-points): 28 s on 16 vCPUs (AMD EPYC).", "r²SCAN single point with band energies (16 atoms, 72 k-points, bands at 4 k-points): 35 s on 4 vCPUs (AMD EPYC).", "r²SCAN+SOC single point with band energies (16 atoms, 36 k-points, with a search for the band edges over many further k-points): 1.9 min on 16 vCPUs (AMD EPYC).", "Together these used 45 vCPU-minutes."]}}